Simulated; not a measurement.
{"formula": "Mg4ZrN4", "space_group": "P-1", "property": "point defect", "of": {"defect": "N vacancy", "site": ["N", "2i", 0.0219, 0.3168, 0.8826]}, "method": {"name": "HSE06 supercell at one k-point, with the atoms held where r²SCAN left them after a search in PBEsol, and corrected for its size", "program": "VASP 6.6.1, with our DFT code for the band gap and the permittivities, and pydefect 0.10.1 for the correction", "known_error": "Seven anion vacancies' levels were 0.5 eV from measured ones on average."}, "notes": ["The remaining notes are on the crystal's structure and ground state.", "The gap in r²SCAN is typically 20 to 30% too narrow, by our tests."], "caution": "Some of these results are doubtful; see the notes after them.", "structure": {"cell": {"a": 5.596, "b": 5.639, "c": 8.385, "alpha": 70.53, "beta": 81.18, "gamma": 67.37}, "sites": [["Mg", "2i", 0.2175, 0.3341, 0.2824], ["Mg", "2i", 0.2402, 0.5535, 0.9287], ["Mg", "2i", 0.2445, 0.9963, 0.0808], ["Mg", "2i", 0.2572, 0.7359, 0.5003], ["Zr", "2i", 0.2306, 0.1092, 0.7172], ["N", "2i", 0.0056, 0.0846, 0.3043], ["N", "2i", 0.0219, 0.3168, 0.8826], ["N", "2i", 0.3465, 0.3388, 0.4947], ["N", "2i", 0.4952, 0.8009, 0.8993]], "relaxed_in": "r²SCAN", "starting_structure": "a calculated one from the Materials Project"}, "values": {"host_band_gap_eV": 2.41, "stable_charges": [3, 2, 1, 0], "further_charges_may_be_stable": true, "transition_levels": [{"charges": "+3/+2", "above_valence_band_eV": 1.12, "below_conduction_band_eV": 1.29}, {"charges": "+2/+1", "above_valence_band_eV": 1.14, "below_conduction_band_eV": 1.27}, {"charges": "+1/0", "above_valence_band_eV": 2.38, "below_conduction_band_eV": 0.03, "kind": "shallow donor"}]}, "ground_state": {"method": "r²SCAN", "program": "our DFT code", "energy_above_hull_meV_per_atom": 115, "magnetic_order": "none"}, "notes_on_the_results": {"notes": ["Charges from +3 to +1 were calculated, in a supercell of 72 atoms whose images lie 10.4 Å apart. There, at one mean-value k-point, away from Γ, VASP relaxed eight defect structures with PBEsol, and then, with r²SCAN, the best at each charge that the defect held. A relaxation stops, often at its first step in the second functional, once it is predicted to gain under 4 meV more in the first or 8 meV in the second, and that gain is counted. One that runs out of steps may have up to 50 meV left. The size correction (after Kumagai and Oba) uses a static permittivity of 12.3 to 16.7 by axis. Of three sites it is on the one that is lowest at a charge of +3, by 0.06 and 0.90 eV in PBEsol. Its other charges were started only there, and on another site its levels may differ. Of the four sites that N has, only three were calculated.", "VASP then ran HSE06 on three of the defect's structures and on the perfect cell, with the atoms held. Those are the states that were stable in r²SCAN or might become so, and the hybrid hasn't tested any other charge. The valence-band top is the perfect cell's highest level, moved by r²SCAN's step from its k-point to the true top, and the gap of 2.4 eV is HSE06's by our DFT code.", "As the Fermi level rises through the gap, the defect's charge seems to go from +3 to +2, then +1, then 0. (+3/+2) lies 1.12 eV above the valence-band top and 1.29 eV below the conduction-band bottom. (+2/+1) lies 1.14 eV above the valence-band top and 1.27 eV below the conduction-band bottom. (+1/0) is shallow: no supercell had that charge, and a hydrogen-like model with a calculated band mass of 0.38 free-electron masses binds it by roughly 0.026 eV. No negative state was found to be stable in the gap.", "Counting from the valence-band top, the study from r²SCAN's energies, in the same gap, has (+3/+2) at 1.14 eV; (+2/+1) at 1.26 eV; (+1/0) shallow, about 0.026 eV from the conduction-band bottom by a hydrogen-like model.", "At a charge of +3, its nearest Zr (at first 2.05 Å away) moves about 0.85 Å outwards, and its 4 nearest Mg (at first 2.08 to 2.27 Å away) move about 0.25 Å outwards. At a charge of +2, with one unpaired electron, its nearest Zr (at first 2.05 Å away) moves about 0.7 Å outwards, and its 4 nearest Mg (at first 2.08 to 2.27 Å away) move about 0.1 Å outwards. At a charge of +1, its nearest Zr (at first 2.05 Å away) moves by under 0.05 Å on average, and its 4 nearest Mg (at first 2.08 to 2.27 Å away) move about 0.1 Å outwards.", "No run was made at a charge of 0, so a deeper state there isn't ruled out. No run was made at a negative charge, since the search stops where PBEsol shows no level of the defect's own for more electrons, so such a state isn't ruled out. No search was made for a distortion that traps its electron on the host's atoms, and one so light is taken to stay free.", "The study in r²SCAN has these doubts, which the hybrid hasn't tested. A separate search, for the crystal's doping limits, found this defect lower, with a formation energy at the valence-band top of −2.83 eV at a charge of +2 and −1.50 eV at +1, though perhaps on another site. So a stable charge or a level may be missing or wrong here.", "A shallow level's depth isn't the hybrid's own, since the model takes its mass and permittivity from the study in r²SCAN. The charge +2 is stable by only 0.01 eV, which is within this method's error, so it may not be stable at all. HSE06 often makes so wide a gap too narrow, by a few tenths of an eV or, in the widest, by over 2 eV, so levels may lie further from one edge or both than is given, and one just inside the true gap may be missed."]}, "run_times": {"this_property": ["Our DFT code, r²SCAN single point (18 atoms, 48 k-points): 8 s on 4 vCPUs (AMD EPYC 9R45).", "Our DFT code, HSE06 single point with band energies (18 atoms, 48 k-points, bands at 2 k-points): 1.9 min on 16 vCPUs (AMD EPYC).", "Our DFT code, r²SCAN single point with band energies (18 atoms, 90 k-points, bands at 4 k-points): 8 s on 16 vCPUs (AMD EPYC).", "Our DFT code, r²SCAN DFPT Γ-point phonons, permittivity and Born charges with their ground state (18 atoms, 75 k-points, further k-points of its own for the field's response): 71 s on 16 vCPUs (AMD EPYC).", "pydefect, finite-size charge corrections, 14 runs: 2 to 3 s each on 4 vCPUs, summing to 33 s.", "Its runs, timed or not, include those on the perfect crystal, and the semilocal search for the defect's structures."]}}